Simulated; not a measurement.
{"property": "core-level binding energies and their shifts (XPS)", "surface": "Si₀.₅Ge₀.₅(100)-(2×1), with one H on each dimer atom", "species": "What this step leaves on the surface.", "step": "Ligand exchange on a hydrogen-ended face, on Si₀.₅Ge₀.₅(100)-(2×1), with one H on each dimer atom: AlMe₂(OiPr) monomer binds at Si–H and loses Me as CH₄", "equation": "Si–H* + AlMe₂(OiPr) → Si–AlMe(OiPr)* + CH₄", "notation": "A star marks what is bound to the surface. Me is methyl and OiPr is isopropoxo. AlMe₂(OiPr) arrives as a monomer. Such compounds can form dimers or chains, and the energies leave out what it takes to part those.", "molecules": ["AlMe₂(OiPr), isopropoxodimethylaluminium (DMAI)", "CH₄, methane"], "structure_from": "r²SCAN+rVV10 in our DFT code relaxed it, after a search with a learned potential. In that functional the step's energy is -0.81 eV, where a negative one is downhill. That doesn't show that the step occurs, and the product may have lower forms.", "series": ["Core levels after a step on several surfaces: AlMe₂(OiPr) monomer binds at X–H and loses Me as CH₄, changing the surface", "Core levels after a step on Si₀.₅Ge₀.₅(100)-(2×1), with one H on each dimer atom: a precursor of Al binds at Si–H and loses Me as CH₄, changing the rest of the precursor"], "slab": "The slab was cut from the bulk crystal, with 7 atomic layers and an H-capped back. The lowest 2 layers and their H are held. Here its cell has 28 Si, 28 Ge, 33 H, Al, 4 C and O in all, on 1.22 nm², which makes 0.82 of the added species per nm². The alloy is one random arrangement, with each layer half Ge and every dimer Si–Ge, whereas Ge gathers at a real face.", "definition": "A binding energy is the energy that takes one electron out of that atom's core shell, with the other electrons relaxed and the nuclei held, as in the main line of an X-ray photoelectron spectrum (XPS). It counts from the clean face's vacuum level, with the substrate's own lines held where they are on the clean face, as spectra are aligned in practice. A measured spectrum counts from the sample's Fermi level, and so lies several eV lower, so it's the distances between the lines here, the substrate's included, that compare with one. A shift is this line less the other, so that a positive one is a higher binding energy. Its initial-state part is the change in the depth of the shell's Kohn–Sham level without a hole, and its final-state part is the rest, which is negative where the hole is better screened. Satellites, multiplets and vibrations are left out.", "method": "Plane-wave PAW DFT in VASP 6.6.1, in r²SCAN, HSE06 and PBEsol, all on that one structure, with a cutoff of 450 eV, real-space projectors, Gaussian smearing of 0.05 eV, a shifted 2×2 mesh, and the Coulomb kernel cut off across the vacuum. The PAW files are Si_GW, Ge_d, H, Al_GW, C and O. Each energy is the difference of two self-consistent total energies, with and without the hole (ΔSCF). The hole is spherical and has no spin, and the rest of the core is frozen. The runs have no spin. The electron leaves the slab. Our own classical correction turns the thin slab, with a hole in every cell, into a thick solid with one hole. It treats the hole as a charge in a layered dielectric (after Komsa and Pasquarello, Phys. Rev. Lett. 110, 095505, 2013), whose permittivity is the slab's own answer to a field in r²SCAN. With a hole the bands' fillings are held, with few or no empty bands, so VASP's warnings of too few bands and of their order are expected. The energy is minimised until a step gains under 3 meV, or for at most 16 steps (twice, if those still gain over 30), in PBEsol from the ground state's orbitals, and then in each other functional from the last one's. That aims at the state which grows out of the ground state, though where the hole pulls an empty level down, electrons can drift into it. Ge's 3d shell is in the valence, so a hole in its 3p shell stands in for one in 3d. HSE06 took one point of that mesh, plus r²SCAN's change from there to the whole mesh. Charges are Bader's, from critic2, and count the hole's own. They're only a rough guide to a shift, since a hole makes its atom's basin swell, and the border between two atoms of one element moves easily. So a species' gain of Bader electrons overstates what the hole draws from the slab, most of all where its atom is bonded to the surface. A bond here is a distance within about 0.4 Å of the sum of two covalent radii. For H that is 0.3 Å, so a line's fragment may be named without an H that bridges to the surface.", "scale": "The calculation gives only differences, so each functional is made to match one measured line of each element, which no shift depends on: Al 2p3/2 at 72.7 eV from the Fermi level in aluminium (as given by Preobrajenski et al., 2021), with HSE06 made to match r²SCAN on AlCl3 gas instead; O 1s at 539.9 eV in H2O gas (as given by Ozaki et al., 2016); C 1s at 290.84 eV in CH4 gas (as given by Wang and Chong, 2025); Si 2p3/2 at 107.1 eV in SiH4 gas (our estimate from the 107.3 eV that Ozaki et al., 2016 give for Si 2p, which we take for the doublet's centre); Ge 3d5/2 at 36.85 eV in GeH4 gas (our estimate from the unresolved doublet's 36.9 eV in Perry and Jolly, 1973, on a later calibration). ", "known_errors": "Our lab check was on bare and ended faces of Si, Ge, diamond and SiC, small organic molecules on Si and Ge, and bare III–V faces. r²SCAN missed 31 measured shifts between two lines of one element in one sample by 0.12 eV on average, or 25% of their mean size (HSE06 by 0.12 eV and PBEsol by 0.14 eV), and by 0.6 at most, and had the right sign in 24 of the 25 of 0.2 eV or more. It missed 6 distances between lines of unlike elements by 0.17 eV on average, or 0.06% (HSE06 by 0.16 eV and PBEsol by 0.24 eV), and by 0.3 at most. In a change of those from one species or surface to another it missed by 0.23 eV, or 25% of the changes' mean size. That met our own marks. It had no case like this one, with such a species on this sort of substrate, so these values' errors may be larger. The scale of Al is set in a metallic crystal, and carries over to other materials less well. On such scales r²SCAN's binding energies of gases were off from measurements by -0.1 to +0.1 eV for Sn, -1.2 to -0.3 eV for Ti, -1.1 to -0.3 eV for Cr, +0.3 to +0.4 eV for Fe and +0.2 to +0.9 eV for Co (at most 0.3%), and no other element was tested. A distance between such a line and another element's has that error too, and shifts between like compounds should be surer. On the molecules by which we chose the PAW files, r²SCAN's shifts differed on average from those of all-electron PySCF, whose whole core relaxes, by 0.15 eV for Al (6%; 6 molecules; 0.09 eV in the final-state part alone), 0.03 eV for O (2%; 8 molecules; 0.05 eV in the final-state part alone), 0.05 eV for C (1%; 10 molecules; 0.03 eV in the final-state part alone), 0.18 eV for Si (7%; 6 molecules; 0.11 eV in the final-state part alone) and 0.04 eV for Ge (1%; 5 molecules; 0.10 eV in the final-state part alone). In tests on a few insulators and semiconductors, a line moved by 0.03 eV on average and 0.16 at most with the holes twice as far apart, at the same coverage (21 holes, in PBEsol); by 0.03 eV on average and 0.10 at most with a thicker slab (9 holes, in PBEsol); by 0.01 eV on average and 0.08 at most with a finer k-mesh (15 holes, in PBEsol); by 0.03 eV on average and 0.13 at most with a cutoff of 600 eV and exact projectors (9 holes, in r²SCAN). Between our thin slabs of one compound, the distance of the substrate's own lines from each other varies by up to about 0.4 eV (0.7 in SrTiO₃). No shift of a surface species from a free molecule was checked against measurements, and such a one also has the error of the face's vacuum level. The lines are for this coverage, and include the field of the species in the other cells. In three PBEsol tests outside metals, a quarter of the coverage moved a line by 0.14 to 0.37 eV, or 14 to 27% of the species' change to the vacuum level. A line also depends on its structure: bonds 0.02 Å shorter moved one molecule's Hf 4f by 0.22 eV.", "substrate": {"about": "Its own lines are of a hole on one atom near the clean slab's middle, which is only 4 Å under its outermost atoms, moved by their initial-state shifts to the mean of that element's atoms there.", "binding_energy_eV": {"Si 2p3/2": {"r²SCAN": 103.95, "HSE06": 104.0, "PBEsol": 104.08}, "Ge 3d5/2": {"r²SCAN": 33.63, "HSE06": 33.68, "PBEsol": 33.69}}, "standard_deviation_of_those_atoms'_levels_in_r²SCAN_eV": {"Si": 0.18, "Ge": 0.12}, "electronic_permittivity_in_the_slab's_middle_in_r²SCAN": 12.1, "change_of_the_vacuum_level_from_the_clean_face's_in_r²SCAN_eV": -0.04}, "lines": [{"line": "Al 2p3/2", "atom": "Al1", "which_is": "Al in C4H10AlO, bonded to O and C, and to Si of the surface", "atoms_like_it_with_itself": 1, "bond_lengths_ang": {"O": [1.69], "C": [1.94], "surface Si": [2.45]}, "height_over_the_clean_face's_outermost_heavy_atom_ang": 2.2, "binding_energy_eV": {"r²SCAN": 78.09, "HSE06": 78.11, "PBEsol": 78.02}, "shifts": [{"from": "free AlMe2(OiPr)'s Al bonded to O and 2 C", "eV": {"r²SCAN": -1.34, "HSE06": -1.32, "PBEsol": -1.35}, "initial-state_part_in_r²SCAN_eV": 0.8, "final-state_part_in_r²SCAN_eV": -2.14}], "in_r²SCAN": {"bader_charge_without_and_with_the_hole_e": [2.17, 1.52], "species'_gain_of_bader_electrons_with_the_hole": 1.19, "correction_for_the_hole's_images_already_included_eV": 2.77}}, {"line": "O 1s", "atom": "O2", "which_is": "O in C4H10AlO, bonded to C and Al", "atoms_like_it_with_itself": 1, "bond_lengths_ang": {"C": [1.42], "Al": [1.69]}, "height_over_the_clean_face's_outermost_heavy_atom_ang": 3.4, "binding_energy_eV": {"r²SCAN": 535.75, "HSE06": 535.68, "PBEsol": 535.84}, "shifts": [{"from": "free AlMe2(OiPr)'s O bonded to C and Al", "eV": {"r²SCAN": -1.05, "HSE06": -1.07, "PBEsol": -1.08}, "initial-state_part_in_r²SCAN_eV": 0.46, "final-state_part_in_r²SCAN_eV": -1.51}], "in_r²SCAN": {"bader_charge_without_and_with_the_hole_e": [-1.39, -0.78], "species'_gain_of_bader_electrons_with_the_hole": 0.25, "correction_for_the_hole's_images_already_included_eV": 3.04}}, {"line": "C 1s", "atom": "C3", "which_is": "C in C4H10AlO, bonded to 3 H and Al", "atoms_like_it_with_itself": 1, "bond_lengths_ang": {"H": [1.09, 1.09, 1.09], "Al": [1.94]}, "height_over_the_clean_face's_outermost_heavy_atom_ang": 2.7, "binding_energy_eV": {"r²SCAN": 288.31, "HSE06": 288.33, "PBEsol": 288.37}, "shifts": [{"from": "free AlMe2(OiPr)'s C bonded to 3 H and Al", "eV": {"r²SCAN": -1.27, "HSE06": -1.28, "PBEsol": -1.3}, "initial-state_part_in_r²SCAN_eV": 0.37, "final-state_part_in_r²SCAN_eV": -1.64}], "in_r²SCAN": {"bader_charge_without_and_with_the_hole_e": [-0.77, -1.37], "species'_gain_of_bader_electrons_with_the_hole": 0.25, "correction_for_the_hole's_images_already_included_eV": 2.91}}, {"line": "C 1s", "atom": "C4", "which_is": "C in C4H10AlO, bonded to H, O and 2 C", "atoms_like_it_with_itself": 1, "bond_lengths_ang": {"H": [1.11], "O": [1.42], "C": [1.52, 1.52]}, "height_over_the_clean_face's_outermost_heavy_atom_ang": 3.4, "binding_energy_eV": {"r²SCAN": 290.85, "HSE06": 290.88, "PBEsol": 290.85}, "shifts": [{"from": "free AlMe2(OiPr)'s C bonded to H, O and 2 C", "eV": {"r²SCAN": -1.04, "HSE06": -1.06, "PBEsol": -1.09}, "initial-state_part_in_r²SCAN_eV": 0.29, "final-state_part_in_r²SCAN_eV": -1.33}], "in_r²SCAN": {"bader_charge_without_and_with_the_hole_e": [0.58, -0.54], "species'_gain_of_bader_electrons_with_the_hole": 0.14, "correction_for_the_hole's_images_already_included_eV": 3.13}}, {"line": "C 1s", "atom": "C5", "which_is": "C in C4H10AlO, bonded to 3 H and C", "atoms_like_it_with_itself": 2, "bond_lengths_ang": {"H": [1.09, 1.09, 1.09], "C": [1.52]}, "height_over_the_clean_face's_outermost_heavy_atom_ang": 4.1, "binding_energy_eV": {"r²SCAN": 289.28, "HSE06": 289.27, "PBEsol": 289.28}, "shifts": [{"from": "free AlMe2(OiPr)'s C bonded to 3 H and C", "eV": {"r²SCAN": -1.02, "HSE06": -1.03, "PBEsol": -1.04}, "initial-state_part_in_r²SCAN_eV": 0.17, "final-state_part_in_r²SCAN_eV": -1.19}], "in_r²SCAN": {"bader_charge_without_and_with_the_hole_e": [0.01, -1.11], "species'_gain_of_bader_electrons_with_the_hole": 0.11, "correction_for_the_hole's_images_already_included_eV": 3.25}}, {"line": "Si 2p3/2", "atom": "Si6", "which_is": "surface Si bonded to 2 Si and Ge, and to Al of the species", "atoms_like_it_with_itself": 1, "bond_lengths_ang": {"Si": [2.36, 2.36], "Ge": [2.47], "species Al": [2.45]}, "height_over_the_clean_face's_outermost_heavy_atom_ang": 0.0, "binding_energy_eV": {"r²SCAN": 103.69, "HSE06": 103.77, "PBEsol": 103.85}, "shifts": [{"from": "the substrate's own line", "eV": {"r²SCAN": -0.26, "HSE06": -0.23, "PBEsol": -0.24}, "initial-state_part_in_r²SCAN_eV": -0.38, "final-state_part_in_r²SCAN_eV": 0.12}], "in_r²SCAN": {"bader_charge_without_and_with_the_hole_e": [-0.43, -1.39], "correction_for_the_hole's_images_already_included_eV": 2.45}}], "agreement_of_the_functionals": {"shifts_whose_sign_they_agree_on": 6, "shifts_whose_sign_they_disagree_on": 0, "their_mean_span": "0.03 eV, or 3% of the shifts' mean size"}, "clean_face's_top_atoms'_binding_energies_in_r²SCAN_eV": ["Si bonded to H and 3 Ge, 0.0 Å deep: 104.17", "Si bonded to H, Si and 2 Ge, 0.1 Å deep: 104.14", "Si bonded to H, 2 Si and Ge, 0.1 Å deep: 104.13", "Si bonded to Si and 3 Ge, 1.3 Å deep: 103.95"], "structure": {"about": "In Å, with z along the outward normal. The atoms with lines are numbered, and the rest of the species and the slab's nearest atoms follow.", "cell_ang": [[11.067, 0.0, 0.0], [0.0, 11.067, 0.0], [0.0, 0.0, 25.0]], "atoms": ["Al1 0.00 0.00 0.00", "O2 -0.20 -1.16 1.21", "C3 -0.15 1.87 0.49", "C4 -0.07 -2.58 1.22", "C5 -1.29 -3.18 1.90", "Si6 0.51 -0.80 -2.26", "H -0.22 2.53 -0.37", "H 0.73 2.18 1.07", "H -1.03 2.04 1.12", "C 1.21 -2.96 1.93", "H -1.24 -4.27 1.88", "H -2.21 -2.86 1.40", "H -1.33 -2.85 2.94", "H -0.03 -2.95 0.18", "H 2.07 -2.50 1.44", "H 1.18 -2.62 2.96", "H 1.36 -4.04 1.92", "H -2.69 -3.25 -0.84", "Si -1.25 -1.80 -3.47", "Si 1.47 0.92 -3.57", "H 2.70 -2.90 -0.83", "Ge 2.27 -2.54 -2.26", "H -2.89 2.63 -0.77", "H -0.19 -5.75 -0.84", "H 2.84 2.15 -0.81", "Ge -2.26 -3.63 -2.27", "Si -0.53 -5.36 -2.24"]}, "run_times": ["the ground state of a slab in VASP, in PBEsol and then r²SCAN, with its answer to a field (95 atoms): 943 s on 16 vCPUs (AMD EPYC).", "the ground state of a slab in VASP, in PBEsol and then r²SCAN and then HSE06 (95 atoms): 1,191 s on 16 vCPUs (AMD EPYC).", "a core hole of a slab in VASP, in PBEsol and then r²SCAN, 6 runs (95 atoms): 410 to 737 s each on 16 vCPUs (AMD EPYC, Intel Xeon).", "a core hole of a slab in VASP, in PBEsol and then r²SCAN and then HSE06, 6 runs (95 atoms): 752 to 1,277 s each on 16 vCPUs (AMD EPYC, Intel Xeon)."]}